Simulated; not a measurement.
{"formula": "NdCuGe2", "space_group": "Cmcm", "property": "plasma frequency and Fermi velocity", "method": {"name": "r²SCAN", "program": "Our DFT code and BoltzTraP2 26.3.1", "known_error": "In our tests on 28 metals, its plasma frequencies missed the measured ones by 13% in the median and were mostly too high, most of all in the magnets Fe and FeSn, at 1.7 and 2.6 times the measured."}, "notes": ["BoltzTraP2 interpolated the bands from 4232 irreducible k-points. The sums over the Fermi surface are at 300 K, without spin–orbit coupling. The plasma frequency is Drude's, unscreened. All electrons are taken to have one mean free path λ, which isn't calculated. Correlations that make electrons heavier are left out.", "The remaining notes are on the crystal's structure and ground state.", "Nd is calculated as trivalent, with its 4f electrons held in the core, so their moment and levels are left out. Its PAW file is pslibrary's, regenerated with an added f projector that was set by agreement with VASP."], "structure": {"cell": {"a": 4.266, "b": 17.233, "c": 4.193}, "sites": [["Nd", "4c", 0, 0.1042, 0.25], ["Cu", "4c", 0, 0.324, 0.25], ["Ge", "4c", 0, 0.4609, 0.25], ["Ge", "4c", 0, 0.7509, 0.25]], "relaxed_in": "r²SCAN", "starting_structure": "a calculated one from the Materials Project"}, "values": {"plasma_frequency_eV": 3.5, "rms_fermi_velocity_1e5_m_per_s": 6.61, "resistivity_times_mean_free_path_1e-16_ohm_m2": 29.1, "lowest_plasma_frequency_eV": 2.71, "highest_plasma_frequency_eV": 3.99, "resistivity_times_mean_free_path_along_best_axis_1e-16_ohm_m2": 23.1, "resistivity_times_mean_free_path_along_worst_axis_1e-16_ohm_m2": 40.6}, "ground_state": {"method": "r²SCAN", "program": "our DFT code", "energy_above_hull_meV_per_atom": 7, "magnetic_order_without_4f_moments": "none"}, "notes_on_the_results": {"notes": ["The plasma frequency is 3.99 eV along c, 3.68 along a and 2.71 along b, with a root mean square of 3.50. On their own k-mesh, these sums have 0.21 states per eV and atom at the Fermi level.", "The resistivity times λ is 23.1 × 10⁻¹⁶ Ω m² along c, 28.4 along a and 40.6 along b, with a harmonic mean of 29.1."]}, "run_times": {"this_property": ["Our DFT code, r²SCAN single point with band energies (8 atoms, 270 k-points, bands at 88 k-points): 18 s on 4 vCPUs (AMD EPYC).", "Our DFT code, r²SCAN single point with band energies, 10 runs (8 atoms, 270 k-points): from 8 s (bands at 238 k-points) to 36 s (bands at 1,411 k-points) on 16 vCPUs (AMD EPYC), summing to 3.4 min.", "BoltzTraP2, band interpolation and Boltzmann transport, 4 runs (8 atoms): from 3 s (4 bands, 88 irreducible k-points) to 15 s (5 bands, 1,573 irreducible k-points) on 4 vCPUs (AMD EPYC), summing to 28 s.", "BoltzTraP2, band interpolation and Boltzmann transport (8 atoms, 5 bands, 4,232 irreducible k-points): 51 s on 32 vCPUs (Intel Xeon).", "Together these used 85 vCPU-minutes."]}}